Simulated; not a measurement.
{"material": "amorphous As₉Se₉₁", "nominal_atomic_percent": {"As": 9.0, "Se": 91.0}, "how_its_cells_were_made": "A learned potential (a NEP) cooled 6 melts of about 100 atoms (starting temperature 1200 K) at 0.7 K/ps, under 0.3 GPa, and another, PET-MAD, annealed them. VASP, in r²SCAN+rVV10 without spin, then relaxed each glass's atoms and volume at 0 K. The melts were cooled under a load, which was chosen to bring six trial glasses near their measured densities. So fast a quench leaves more disorder than a real glass has, and the composition may really crystallise or unmix.", "cell": "Number 3 of 6. One cell's values scatter about the glass's.", "atoms_in_the_cell": {"As": 10, "Se": 93}, "structure": {"method": "A learned potential's quench, last relaxed in r²SCAN+rVV10 by our DFT code.", "cubic_cell_side_angstrom": 14.734, "positions_angstrom": {"As": [[6.13, 9.0, 10.68], [8.82, 5.95, 14.47], [5.69, 2.65, 2.24], [13.07, 4.8, 3.87], [3.45, 0.8, 10.17], [6.38, 1.85, 11.42], [13.47, 9.57, 13.67], [8.69, 11.0, 6.06], [5.29, 5.57, 0.1], [1.05, 11.49, 6.87]], "Se": [[5.08, 14.04, 4.82], [11.52, 1.96, 2.63], [6.41, 0.06, 0.21], [11.01, 11.17, 3.82], [3.28, 1.07, 7.77], [10.79, 3.75, 12.66], [0.49, 7.48, 10.16], [13.18, 6.31, 5.76], [3.45, 9.22, 5.46], [11.21, 14.01, 11.33], [3.79, 8.41, 11.32], [10.16, 6.67, 8.09], [1.92, 8.69, 8.71], [9.57, 8.91, 1.32], [9.86, 0.0, 6.39], [13.89, 10.16, 11.37], [3.35, 0.75, 4.23], [13.63, 7.44, 1.8], [2.63, 11.34, 4.94], [7.31, 5.37, 6.04], [0.08, 13.68, 0.06], [13.43, 3.08, 0.52], [9.38, 10.25, 8.21], [5.33, 11.49, 7.9], [5.18, 5.98, 9.45], [11.55, 9.98, 11.07], [8.06, 7.13, 1.72], [9.37, 9.47, 13.79], [7.03, 3.56, 7.51], [12.72, 10.98, 2.11], [7.18, 9.31, 5.28], [14.55, 1.79, 6.29], [0.93, 1.79, 10.56], [1.78, 7.72, 4.74], [13.22, 12.0, 8.9], [8.2, 11.5, 13.46], [11.72, 6.32, 2.6], [1.36, 5.31, 10.07], [12.51, 13.84, 0.25], [3.09, 0.6, 1.86], [6.02, 14.46, 12.65], [13.2, 14.06, 10.03], [4.17, 2.84, 11.25], [13.38, 4.82, 7.57], [6.55, 10.89, 3.56], [5.87, 11.34, 10.19], [7.65, 4.0, 2.7], [5.04, 9.75, 2.23], [12.3, 7.42, 13.45], [9.62, 5.74, 5.99], [2.67, 10.42, 11.75], [9.08, 12.56, 1.3], [2.76, 7.02, 2.68], [8.92, 3.73, 0.75], [6.0, 9.05, 0.18], [13.97, 9.32, 3.2], [6.88, 5.94, 13.03], [12.93, 0.21, 3.44], [0.95, 4.45, 7.91], [12.22, 12.04, 6.77], [8.42, 1.38, 5.06], [11.97, 2.04, 13.76], [1.14, 0.15, 7.36], [3.1, 6.17, 13.83], [0.93, 1.39, 12.82], [3.06, 13.05, 1.4], [11.5, 7.65, 11.21], [0.85, 8.53, 14.18], [11.07, 8.75, 7.54], [9.4, 0.74, 8.59], [4.8, 6.18, 3.48], [5.9, 8.02, 8.48], [0.27, 9.23, 7.06], [7.15, 4.7, 9.56], [8.77, 14.68, 0.37], [0.12, 1.44, 3.98], [5.87, 10.88, 13.45], [14.12, 12.22, 5.3], [4.33, 3.89, 3.84], [2.27, 10.38, 14.05], [0.88, 12.35, 1.94], [10.2, 13.28, 3.39], [11.59, 12.6, 13.16], [11.23, 3.34, 4.51], [0.45, 3.64, 13.55], [7.16, 12.65, 7.07], [7.1, 14.64, 3.81], [10.35, 2.85, 8.63], [5.06, 3.22, 14.7], [5.98, 0.52, 9.49], [1.77, 4.86, 0.5], [12.53, 2.57, 9.72], [12.38, 4.46, 11.08]]}}, "density": {"method": "The volume that VASP's r²SCAN+rVV10 gave after the learned potential's quench.", "known_error": "It was about 4% under the measured density in 32 chalcogenide glasses and films.", "g_per_cm3": 4.2}, "thermal_conductivity": {"method": "Calculated by the harmonic theory of Allen and Feldman, in r²SCAN+rVV10 without spin, by our plane-wave PAW DFT code. That relaxed the cell's atoms again at its volume, to 0.003 eV/Å, and found its force constants by perturbation theory, at 300 eV and Γ. They were interpolated to 4×4×4 wavevectors, with the long-ranged forces of the Born charges. A mode's diffusivity sums its couplings to the others by the heat flux, and we gave that sum's delta function a Gaussian's standard deviation of 0.34 meV, which is four spacings of the lower half of the modes. The modes have Bose–Einstein statistics, and the structure is frozen at every temperature. Anharmonicity, the long free paths of sound waves, any electrons' heat and a film's interfaces are left out.", "known_error": "It usually reads low, and it failed its check on changes. For about 35 chalcogenide glasses and films at room temperature, it gave a median of about 0.75 of the measured value, and 0.6 to 1.15 for eight in ten. Most bulk selenides read about 0.7, as did Ge₂Sb₂Te₅, the best-measured film, while one laboratory's films and two Te-rich glasses mostly read high. It followed the changes among bulk Ge–Ga–Se glasses, but among like tellurides it did worse than assuming none. Other temperatures are unchecked, and many such glasses soften or crystallise below 600 K.", "at_300_k_w_per_m_k": 0.133, "along_x_y_and_z_at_300_k_w_per_m_k": [0.13, 0.126, 0.143], "by_temperature_w_per_m_k": {"100 K": 0.123, "150 K": 0.129, "200 K": 0.131, "250 K": 0.133, "300 K": 0.133, "400 K": 0.134, "500 K": 0.134, "600 K": 0.135}}, "dielectric_response": {"method": "Perturbation theory in r²SCAN+rVV10 by our DFT code, on one shifted k-point, with the ions' part from the harmonic modes at Γ. One soft mode can dominate that part in a cell.", "known_error": "These weren't checked against measurements, and defect levels in a quenched cell's gap can inflate them. In 99 chalcogenide cells the electronic constant was a median 6% above that of a method in VASP, and the static one 9%. In this cell, the program warned that the k-points may be too few for this response.", "electronic_dielectric_constant": 7.73, "static_dielectric_constant": 10.4, "mean_born_charges_e": {"As": 1.66, "Se": -0.18}}, "run_times": ["r²SCAN+rVV10 relaxation, perturbation theory with a field and Allen–Feldman sums in our DFT code (103 atoms): 3,036 s on 16 vCPUs (AMD EPYC)."]}